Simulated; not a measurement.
{"material": "amorphous Sb₅₆Te₄₄", "family": "selector and phase-change alloys", "design": {"base": "Te", "second": "Sb", "second_percent": 56, "third": null, "third_percent": 0, "fourth": null, "fourth_percent": 0}, "nominal_atomic_percent": {"Sb": 56.0, "Te": 44.0}, "method": "One cell of this glass, which learned potentials quenched from the melt and DFT then relaxed. One cell's values scatter about the glass's. The melts were cooled under a load, which was chosen to bring six trial glasses near their measured densities. So fast a quench leaves more disorder than a real glass has, and the composition may really crystallise or unmix. VASP then calculated the cells in r²SCAN+rVV10 at one k-point, without spin. A learned potential proposes how the ions follow a strain or a field, and directions in which it slides are pinned. That can leave one cell's modulus a fifth too high. The moduli are Voigt's averages, an upper bound. Neighbours are counted within 0.4 Å of the sum of their covalent radii but not across four-membered rings, and their means are over the atoms. The mean bond length averages each kind of bond's median. The formation energy is from the elements' crystals and molecules, with no correction. The electrons' responses are plain r²SCAN's. The spectrum is of independent electrons on a finer mesh, with the empty bands raised by HSE06's shift. Tauc's line is fitted where α is 100,000 to 400,000 per cm. The index is at 1550 nm, from that spectrum alone. The index leaves out the defects' absorption, below the Tauc gap or under 0.25 eV in r²SCAN. A nearly gapless cell's index can be a fifth from the others'.", "check_against_measurements": {"summary": "Against measurements on chalcogenide films and glasses, this method's mean error, and its root-mean-square error in a change, were: density 3% low and 4% (32 cases, and 1 with no value); Young's modulus 14% low and 20% (32 cases); index 7% high and 11% (18 cases); dielectric constant κ 4% high and 24% (8 cases, and 2 with no value); Tauc gap 22% low and 29% (27 cases). Over amorphous materials of all sorts, they were 1% high and 2% for 50 bond lengths, and 1% high and 13% for 53 coordination numbers. Between like materials the Tauc gap did no better than predicting no change. There were too few cases to judge dielectric constant κ. No formation energy or thermal conductivity was compared.", "properties": {"density": {"bar": "met", "least_change_taken_as_resolved": "10%"}, "Young's modulus": {"bar": "missed, with an error in a change of 20%, against a bar of 13% and 44% for predicting no change", "least_change_taken_as_resolved": "22%"}, "refractive index": {"bar": "missed, with an error in a change of 11%, against a bar of 3.5% and 22% for predicting no change", "least_change_taken_as_resolved": "13%"}, "mean bond length": {"bar": "missed, with an error in a change of 2.7% among films, against a bar of 2% and 22% for predicting no change", "least_change_taken_as_resolved": "4%"}, "mean coordination number": {"bar": "missed, with an error in a change of 13% (15% among films), against a bar of 10% and 69% for predicting no change", "least_change_taken_as_resolved": "17%"}}, "failed": {"Tauc gap, between like materials": "an error in a change of 29%, against a bar of 9% and 24% for predicting no change"}}, "atoms_in_the_cell": {"Sb": 56, "Te": 44}, "density_g_per_cm3": 6.032, "youngs_modulus_gpa": 24.911, "mean_coordination": 2.82, "mean_bond_length_angstrom": 2.916, "formation_energy_ev_per_atom": 0.039, "refractive_index": 5.862, "tauc_gap_ev": 0.341, "bulk_modulus_gpa": 19.433, "shear_modulus_gpa": 9.683, "hse06_gap_between_levels_at_gamma_ev": 0.527, "failures": ["It gave no response to a field. Its Born charges missed their sum rule by over 0.1 e an atom, as a stalled run's can, and it is left out."], "structure_from_the_learned_potential": {"cubic_cell_side_angstrom": 14.943, "positions_angstrom": {"Sb": [[12.461, 9.427, 5.495], [7.839, 0.912, 10.552], [5.842, 0.649, 4.0], [10.565, 2.116, 13.024], [2.443, 5.601, 8.489], [12.247, 14.605, 3.964], [14.718, 4.647, 4.696], [14.667, 1.461, 13.195], [0.722, 4.798, 0.926], [11.311, 5.925, 6.961], [8.7, 5.787, 1.274], [4.971, 4.19, 1.361], [1.356, 10.942, 4.133], [8.89, 4.268, 6.712], [6.51, 2.139, 8.261], [2.243, 10.38, 14.852], [4.761, 8.294, 8.715], [8.386, 8.71, 6.273], [8.206, 13.104, 13.732], [3.337, 11.716, 10.786], [11.586, 11.151, 3.318], [0.917, 9.87, 8.111], [13.666, 7.495, 13.872], [10.929, 8.744, 1.94], [4.308, 0.827, 12.543], [8.279, 6.901, 10.314], [4.339, 0.271, 8.389], [2.004, 3.513, 3.309], [5.288, 11.751, 6.678], [12.175, 1.848, 1.999], [11.009, 9.954, 12.172], [8.463, 10.106, 13.657], [8.124, 8.737, 1.327], [11.298, 4.223, 0.022], [8.856, 13.566, 9.058], [6.846, 5.999, 8.003], [10.022, 1.234, 5.037], [2.032, 14.581, 2.574], [1.399, 14.492, 5.399], [0.784, 12.492, 11.972], [1.549, 7.499, 14.684], [9.528, 12.341, 5.057], [0.144, 14.205, 9.67], [8.111, 13.916, 2.663], [3.261, 1.689, 5.999], [11.86, 5.615, 10.988], [3.461, 7.091, 2.397], [12.689, 12.515, 9.044], [9.997, 2.72, 8.904], [1.601, 6.946, 4.744], [6.93, 4.679, 14.206], [10.812, 7.706, 9.257], [3.188, 6.159, 12.694], [14.318, 7.206, 10.932], [6.308, 8.837, 12.149], [5.649, 7.032, 4.391]], "Te": [[3.743, 9.164, 6.202], [7.082, 14.222, 6.781], [6.218, 12.906, 0.779], [5.863, 13.784, 11.124], [8.069, 1.492, 14.135], [14.138, 11.609, 6.282], [7.091, 4.709, 3.436], [13.339, 5.785, 2.338], [4.046, 5.098, 5.637], [13.964, 1.078, 5.701], [14.874, 7.103, 7.623], [11.348, 3.627, 4.355], [13.303, 1.178, 10.73], [4.387, 13.136, 4.022], [4.97, 1.365, 1.354], [9.909, 7.338, 4.313], [2.419, 14.133, 13.842], [10.202, 12.792, 0.816], [10.357, 10.551, 7.332], [2.63, 12.522, 8.059], [1.051, 4.858, 10.97], [14.037, 10.271, 10.324], [9.06, 1.651, 2.277], [7.238, 10.665, 4.52], [5.523, 7.264, 14.429], [0.156, 12.52, 2.121], [14.71, 8.755, 3.257], [13.743, 4.192, 13.454], [12.618, 3.909, 8.574], [3.707, 9.936, 2.308], [11.066, 14.764, 7.797], [12.789, 10.2, 14.376], [0.239, 1.821, 1.659], [10.519, 6.724, 13.475], [6.625, 10.393, 9.059], [3.034, 3.658, 14.016], [2.662, 1.566, 10.36], [1.222, 3.231, 7.429], [5.198, 4.339, 9.67], [8.88, 4.208, 11.111], [11.059, 12.773, 11.485], [12.421, 0.144, 14.421], [2.569, 8.922, 10.541], [4.661, 10.92, 13.477]]}}, "structure_relaxed_by_dft": {"cubic_cell_side_angstrom": 15.07, "positions_angstrom": {"Sb": [[12.584, 9.425, 5.429], [7.825, 0.846, 10.537], [5.853, 0.606, 4.005], [10.766, 2.025, 13.219], [2.401, 5.638, 8.496], [12.266, 14.8, 4.182], [14.953, 4.768, 4.75], [14.786, 1.504, 13.455], [0.772, 4.808, 0.989], [11.301, 5.957, 7.091], [8.734, 5.854, 1.352], [4.966, 4.213, 1.367], [1.265, 11.089, 4.075], [8.89, 4.25, 6.93], [6.536, 1.987, 8.21], [2.277, 10.295, 14.651], [4.837, 8.466, 8.766], [8.438, 8.786, 6.301], [8.278, 13.409, 13.821], [3.496, 11.795, 10.768], [11.727, 11.148, 3.261], [0.887, 9.966, 8.178], [13.843, 7.525, 13.92], [11.057, 8.735, 1.875], [4.498, 0.901, 12.661], [8.273, 6.745, 10.54], [4.244, 0.236, 8.443], [2.093, 3.563, 3.365], [5.35, 11.973, 6.71], [12.198, 1.914, 2.187], [11.056, 10.047, 12.201], [8.525, 10.236, 13.719], [8.264, 8.877, 1.245], [11.358, 4.244, 0.08], [9.006, 13.667, 9.067], [6.865, 5.961, 8.168], [10.063, 1.376, 5.207], [2.03, 14.754, 2.637], [1.338, 14.663, 5.472], [1.022, 12.714, 12.108], [1.632, 7.462, 14.594], [9.675, 12.395, 5.01], [0.183, 14.375, 9.793], [8.178, 14.029, 2.704], [3.2, 1.75, 6.104], [11.924, 5.657, 11.124], [3.498, 7.202, 2.421], [12.881, 12.625, 9.198], [10.059, 2.71, 9.101], [1.632, 7.133, 4.796], [6.972, 4.809, 14.366], [10.756, 7.693, 9.439], [3.192, 6.051, 12.59], [14.382, 7.257, 10.99], [6.466, 8.85, 12.134], [5.618, 7.25, 4.456]], "Te": [[3.764, 9.344, 6.294], [7.323, 14.293, 6.735], [6.32, 13.025, 0.783], [5.899, 13.861, 11.287], [8.275, 1.334, 14.295], [14.247, 11.614, 6.301], [7.067, 4.882, 3.515], [13.529, 5.793, 2.392], [4.044, 5.257, 5.698], [14.07, 1.136, 5.801], [15.028, 7.164, 7.616], [11.485, 3.731, 4.47], [13.512, 1.225, 10.935], [4.393, 13.249, 3.942], [5.121, 1.389, 1.318], [9.976, 7.436, 4.346], [2.57, 14.349, 13.951], [10.245, 12.985, 0.772], [10.449, 10.612, 7.316], [2.548, 12.603, 8.139], [0.93, 4.862, 11.04], [14.253, 10.429, 10.492], [9.145, 1.673, 2.447], [7.329, 10.759, 4.574], [5.555, 7.275, 14.354], [0.146, 12.713, 2.065], [14.78, 8.848, 3.243], [13.806, 4.199, 13.623], [12.654, 3.953, 8.642], [3.558, 10.021, 2.167], [11.242, 14.982, 7.995], [12.777, 10.186, 14.48], [0.203, 1.922, 1.815], [10.653, 6.69, 13.671], [6.623, 10.638, 9.118], [3.05, 3.624, 14.097], [2.802, 1.604, 10.476], [1.18, 3.279, 7.523], [5.158, 4.195, 9.65], [8.876, 4.122, 11.37], [11.204, 12.868, 11.588], [12.535, 0.131, 14.666], [2.631, 8.977, 10.566], [4.792, 10.906, 13.526]]}}, "run_times": ["melt and quench on a learned NEP in LAMMPS, and an anneal on PET-MAD-S 1.6, 6 runs (100 atoms): 803 to 1,059 s each on 4 vCPUs (Intel Xeon).", "r²SCAN+rVV10 relaxation in VASP, 6 runs (100 atoms): 669 to 1,993 s each on 16 vCPUs (AMD EPYC).", "r²SCAN response to a field in VASP, with no result, 2 runs: 151 to 11,154 s each on 16 vCPUs (AMD EPYC).", "r²SCAN+rVV10 elastic constants in VASP, 6 runs (100 atoms): 903 to 1,572 s each on 16 vCPUs (AMD EPYC, Intel Xeon).", "HSE06 levels in VASP, 4 runs (100 atoms): 135 to 190 s each on 16 vCPUs (AMD EPYC, Intel Xeon).", "r²SCAN optical spectrum in VASP, 4 runs (100 atoms): 480 to 791 s each on 16 vCPUs (AMD EPYC, Intel Xeon).", "r²SCAN response to a field in VASP, 2 runs (100 atoms): 4,506 to 9,052 s each on 16 vCPUs (AMD EPYC).", "r²SCAN+rVV10 force constants in VASP (100 atoms): 1,044 s on 16 vCPUs (AMD EPYC)."]}